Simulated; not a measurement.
{"formula": "Sc4AuSnN", "space_group": "Cmcm", "property": "plasma frequency and Fermi velocity", "method": {"name": "r²SCAN", "program": "The DFT code and BoltzTraP2 26.3.1", "known_error": "In our tests on 28 metals, its plasma frequencies missed the measured ones by 13% in the median and were mostly too high, most of all in the magnets Fe and FeSn, at 1.7 and 2.6 times the measured."}, "notes": ["BoltzTraP2 interpolated the bands from 910 irreducible k-points. The sums over the Fermi surface are at 300 K, without spin–orbit coupling. The plasma frequency is Drude's, unscreened. All electrons are taken to have one mean free path λ, which isn't calculated. Correlations that make electrons heavier are left out."], "structure": {"cell": {"a": 6.193, "b": 14.28, "c": 6.177}, "sites": [["Sc", "4c", 0, 0.0774, 0.25], ["Sc", "4c", 0, 0.4068, 0.25], ["Sc", "8d", 0.25, 0.25, 0], ["Au", "4c", 0, 0.8836, 0.25], ["Sn", "4c", 0, 0.6085, 0.25], ["N", "4c", 0, 0.25, 0.25]], "relaxed_in": "r²SCAN", "starting_structure": "a calculated one from the Alexandria database"}, "values": {"plasma_frequency_eV": 1.61, "rms_fermi_velocity_1e5_m_per_s": 1.85, "resistivity_times_mean_free_path_1e-16_ohm_m2": 40.6, "lowest_plasma_frequency_eV": 1.49, "highest_plasma_frequency_eV": 1.73, "resistivity_times_mean_free_path_along_best_axis_1e-16_ohm_m2": 38.3, "resistivity_times_mean_free_path_along_worst_axis_1e-16_ohm_m2": 43.3}, "ground_state": {"method": "r²SCAN", "program": "dft", "energy_above_hull_meV_per_atom": 85, "magnetic_order": "none"}, "notes_on_the_results": {"notes": ["The plasma frequency is 1.73 eV along a, 1.61 along c and 1.49 along b, with a root mean square of 1.61. On their own k-mesh, these sums have 0.57 states per eV and atom at the Fermi level.", "The resistivity times λ is 38.3 × 10⁻¹⁶ Ω m² along a, 40.4 along b and 43.3 along c, with a harmonic mean of 40.6."]}, "run_times": {"this_property": ["r²SCAN single point with band energies, 7 runs (14 atoms, 200 k-points): from 23 s (bands at 150 k-points) to 79 s (bands at 910 k-points) on 16 vCPUs (Intel Xeon), summing to 4.5 min.", "BoltzTraP2, band interpolation and Boltzmann transport, 4 runs (14 atoms, 7 bands): from 4 s (58 irreducible k-points) to 10 s (910 irreducible k-points) on 4 vCPUs (Intel Xeon), summing to 23 s.", "Together these used 74 vCPU-minutes."]}}